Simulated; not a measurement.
{"formula": "Sr3Ga2N4", "space_group": "C2/c", "property": "spin–orbit splittings at the band edges", "method": {"name": "r²SCAN with spin–orbit coupling", "program": "dft", "known_error": "In our tests on 11 semiconductors with no atom heavier than tellurium, r²SCAN's split-off energies were typically 5% under the measured ones (in Carrier and Wei, arXiv:cond-mat/0403409), while its gaps are usually too narrow, and its spin splittings have had only one test against measurement (Sakano et al., arXiv:1205.3005)."}, "notes": ["The bands, and so the gap, were made self-consistent with spin–orbit coupling, with no atom moved.", "The crystal has an inversion, which with time reversal keeps every level twofold, so no band's spins are split.", "The remaining notes are on the crystal's structure and ground state.", "The gap in r²SCAN is typically 20 to 30% too narrow, by our tests."], "values": {"r²SCAN_gap_without_the_coupling_eV": 2.15, "r²SCAN_gap_with_the_coupling_eV": 2.15, "valence_top_at": "Γ", "conduction_bottom_at": "Γ", "valence_spin_splitting_meV": 0, "valence_spin_splitting_coefficient_α_eV_Å": 0, "conduction_spin_splitting_meV": 0, "conduction_spin_splitting_coefficient_α_eV_Å": 0}, "structure": {"cell": {"a": 11.239, "b": 8.712, "c": 5.76, "beta": 92.54}, "sites": [["Sr", "4e", 0, 0.1023, 0.25], ["Sr", "8f", 0.121, 0.3637, 0.5571], ["Ga", "8f", 0.2055, 0.1184, 0.9175], ["N", "8f", 0.1245, 0.3171, 0.0195], ["N", "8f", 0.1652, 0.073, 0.5866]], "relaxed_in": "r²SCAN", "starting_structure": "a calculated one from the Alexandria database"}, "ground_state": {"method": "r²SCAN", "program": "dft", "energy_above_hull_meV_per_atom": 12, "magnetic_order": "none"}, "notes_on_the_results": {"notes": ["Without the coupling, neither edge is a threefold level that lies clear of the other bands, so no split-off energy is given.", "The remaining notes are on the crystal's structure and ground state.", "The crystal lies 12 meV per atom above another structure of this formula, one from the Materials Project in space group Pnna."]}, "run_times": {"this_property": ["r²SCAN+SOC single point with band energies (18 atoms, 30 k-points, with a search for the band edges over many further k-points): 16 s on 16 vCPUs (AMD EPYC)."]}}